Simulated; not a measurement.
{"series": "A molecule breaks one of a surface atom's bonds (the etchant: HCl; the proton's relay: none; the surface: α-cristobalite SiO₂(101) with 4.9 single silanols per nm²; the site: 1; the atom's end groups: F; the atom's bonds to the solid: 3; the kind of bond: one to the solid)", "what_changes": "the atom's replaced neighbours, and where an atom has unlike bonds the one that breaks", "about": "These values are gathered from the members' own records, and the series may have further members that aren't given here. A pair of members is compared in the methods that have both. The methods disagree on it if two put it in opposite orders, each by more than any stated margin, and it's otherwise too close to tell if one is within that margin. Signs are counted likewise. A percentage is null where the mean size is within the margin. Agreement between methods doesn't show that they're right.", "quantities": [{"quantity": "the barrier from the lowest earlier minimum on the surface to the saddle, in eV", "methods_and_checks": ["Plane-wave PAW DFT on slabs in the DFT code, with no zero-point terms. A learned potential proposed the structures, r²SCAN+rVV10 converged them, and any other method is a single point on those. Where 17 saddles from the same search were set against experiments, mostly for small molecules on silicon and metals, r²SCAN+rVV10's energy from the gas was off by 0.38 eV on average (70% of their mean size), and too low in 16. Against seven measured activation energies of eliminations from silanes, halodisilanes and germanes in the gas, r²SCAN+rVV10 with zero-point terms was off by 0.18 eV on average (8%), and missed our mark on the changes between like reactions (0.28 eV off, or about 100% of their mean size). On those molecules ωB97M-V (7%) and CCSD(T) (5%) met our marks. The highest step of one atom's removal didn't predict the measured activation energies of eight whole etches of Si and SiO₂, and missed our mark. Three of those, all by halogens or their atoms, had a stage for which no path to a stable product was found, and the other five were off by 0.8 eV on average (about 80%). RPBE has no dispersion term, so can put a state that dispersion binds, as it does a large adsorbed molecule, far too high. The methods' agreement is therefore also counted without it. A value “on a cluster” is a hybrid's on the slab, corrected to the named method on a cluster that is cut from it, and so isn't independent of that hybrid's."], "members": [{"member": "1 CH₂, bond to *CH₂ (a back bond)", "r²SCAN+rVV10": 2.33, "CCSD(T) on a cluster": 2.6, "HSE06-D3(BJ)": 2.4, "rev-vdW-DF2": 2.33, "RPBE": 2.4, "ωB97M-V": 2.48}, {"member": "1 NH, bond to *NH (a back bond)", "note": "The bond may stay as a dative one, so this is an addition across it.", "r²SCAN+rVV10": 0.85, "CCSD(T) on a cluster": 0.99, "HSE06-D3(BJ)": 0.85, "rev-vdW-DF2": 0.85, "RPBE": 0.89, "ωB97M-V": 0.88}, {"member": "1 S, bond to *O (a back bond)", "r²SCAN+rVV10": 1.61, "CCSD(T) on a cluster": 1.77, "HSE06-D3(BJ)": 1.61, "rev-vdW-DF2": 1.54, "RPBE": 1.63, "ωB97M-V": 1.62}, {"member": "2 CH₂, bond to *CH₂ (a back bond)", "r²SCAN+rVV10": 1.99, "CCSD(T) on a cluster": 2.23, "HSE06-D3(BJ)": 2.03, "rev-vdW-DF2": 1.95, "RPBE": 1.99, "ωB97M-V": 2.12}, {"member": "2 NH, bond to *NH (a back bond)", "note": "Only a part of the step has a saddle. The bond may stay as a dative one, so this is an addition across it."}, {"member": "3 NH, bond to *NH (a back bond)", "note": "Only a later part of the step has a saddle."}, {"member": "none, bond to *O (a back bond)", "r²SCAN+rVV10": 1.57, "CCSD(T) on a cluster": 1.74, "HSE06-D3(BJ)": 1.58, "rev-vdW-DF2": 1.55, "RPBE": 1.62, "ωB97M-V": 1.6}], "agreement": {"margin": 0.03, "all methods but CCSD(T) on a cluster and RPBE": {"on_each_member's_sign": {"agree": 5, "disagree": 0}, "on_each_pair's_order": {"agree": 9, "disagree": 0, "too_close_to_tell": 1}}, "all methods": {"on_each_member's_sign": {"agree": 5, "disagree": 0}, "on_each_pair's_order": {"agree": 9, "disagree": 0, "too_close_to_tell": 1}}, "HSE06-D3(BJ) against r²SCAN+rVV10": {"on_each_member's_sign": {"agree": 5, "disagree": 0}, "on_each_pair's_order": {"agree": 9, "disagree": 0, "too_close_to_tell": 1}, "mean_difference": 0.024, "mean_absolute_difference_as_percent_of_the_mean_size": 1.4, "mean_absolute_difference_in_changes_between_members_as_percent_of_their_mean_size": 5.3}, "rev-vdW-DF2 against r²SCAN+rVV10": {"on_each_member's_sign": {"agree": 5, "disagree": 0}, "on_each_pair's_order": {"agree": 9, "disagree": 0, "too_close_to_tell": 1}, "mean_difference": -0.026, "mean_absolute_difference_as_percent_of_the_mean_size": 1.6, "mean_absolute_difference_in_changes_between_members_as_percent_of_their_mean_size": 5.3}, "ωB97M-V against r²SCAN+rVV10": {"on_each_member's_sign": {"agree": 5, "disagree": 0}, "on_each_pair's_order": {"agree": 9, "disagree": 0, "too_close_to_tell": 1}, "mean_difference": 0.07, "mean_absolute_difference_as_percent_of_the_mean_size": 4.2, "mean_absolute_difference_in_changes_between_members_as_percent_of_their_mean_size": 11.2}, "CCSD(T) on a cluster against r²SCAN+rVV10": {"on_each_member's_sign": {"agree": 5, "disagree": 0}, "on_each_pair's_order": {"agree": 9, "disagree": 0, "too_close_to_tell": 1}, "mean_difference": 0.196, "mean_absolute_difference_as_percent_of_the_mean_size": 11.7, "mean_absolute_difference_in_changes_between_members_as_percent_of_their_mean_size": 10.1}, "RPBE against r²SCAN+rVV10": {"on_each_member's_sign": {"agree": 5, "disagree": 0}, "on_each_pair's_order": {"agree": 9, "disagree": 0, "too_close_to_tell": 1}, "mean_difference": 0.036, "mean_absolute_difference_as_percent_of_the_mean_size": 2.2, "mean_absolute_difference_in_changes_between_members_as_percent_of_their_mean_size": 5.0}}}, {"quantity": "the largest rise on the whole way from the reactants to the products, any desorption included, in eV", "methods_and_checks": ["Plane-wave PAW DFT on slabs in the DFT code, with no zero-point terms. A learned potential proposed the structures, r²SCAN+rVV10 converged them, and any other method is a single point on those. Where 17 saddles from the same search were set against experiments, mostly for small molecules on silicon and metals, r²SCAN+rVV10's energy from the gas was off by 0.38 eV on average (70% of their mean size), and too low in 16. Against seven measured activation energies of eliminations from silanes, halodisilanes and germanes in the gas, r²SCAN+rVV10 with zero-point terms was off by 0.18 eV on average (8%), and missed our mark on the changes between like reactions (0.28 eV off, or about 100% of their mean size). On those molecules ωB97M-V (7%) and CCSD(T) (5%) met our marks. The highest step of one atom's removal didn't predict the measured activation energies of eight whole etches of Si and SiO₂, and missed our mark. Three of those, all by halogens or their atoms, had a stage for which no path to a stable product was found, and the other five were off by 0.8 eV on average (about 80%). RPBE has no dispersion term, so can put a state that dispersion binds, as it does a large adsorbed molecule, far too high. The methods' agreement is therefore also counted without it. A value “on a cluster” is a hybrid's on the slab, corrected to the named method on a cluster that is cut from it, and so isn't independent of that hybrid's."], "members": [{"member": "1 CH₂, bond to *CH₂ (a back bond)", "r²SCAN+rVV10": 2.33, "CCSD(T) on a cluster": 2.6, "HSE06-D3(BJ)": 2.4, "rev-vdW-DF2": 2.33, "RPBE": 2.4, "ωB97M-V": 2.48}, {"member": "1 NH, bond to *NH (a back bond)", "note": "The bond may stay as a dative one, so this is an addition across it.", "r²SCAN+rVV10": 0.85, "CCSD(T) on a cluster": 0.99, "HSE06-D3(BJ)": 0.85, "rev-vdW-DF2": 0.85, "RPBE": 0.89, "ωB97M-V": 0.88}, {"member": "1 S, bond to *O (a back bond)", "r²SCAN+rVV10": 1.61, "CCSD(T) on a cluster": 1.77, "HSE06-D3(BJ)": 1.61, "rev-vdW-DF2": 1.54, "RPBE": 1.63, "ωB97M-V": 1.62}, {"member": "2 CH₂, bond to *CH₂ (a back bond)", "r²SCAN+rVV10": 1.99, "CCSD(T) on a cluster": 2.23, "HSE06-D3(BJ)": 2.03, "rev-vdW-DF2": 1.95, "RPBE": 1.99, "ωB97M-V": 2.12}, {"member": "2 NH, bond to *NH (a back bond)", "note": "Only a part of the step has a saddle. The bond may stay as a dative one, so this is an addition across it."}, {"member": "3 NH, bond to *NH (a back bond)", "note": "Only a later part of the step has a saddle."}, {"member": "none, bond to *O (a back bond)", "r²SCAN+rVV10": 1.57, "CCSD(T) on a cluster": 1.74, "HSE06-D3(BJ)": 1.58, "rev-vdW-DF2": 1.55, "RPBE": 1.62, "ωB97M-V": 1.6}], "agreement": {"margin": 0.03, "all methods but CCSD(T) on a cluster and RPBE": {"on_each_member's_sign": {"agree": 5, "disagree": 0}, "on_each_pair's_order": {"agree": 9, "disagree": 0, "too_close_to_tell": 1}}, "all methods": {"on_each_member's_sign": {"agree": 5, "disagree": 0}, "on_each_pair's_order": {"agree": 9, "disagree": 0, "too_close_to_tell": 1}}, "HSE06-D3(BJ) against r²SCAN+rVV10": {"on_each_member's_sign": {"agree": 5, "disagree": 0}, "on_each_pair's_order": {"agree": 9, "disagree": 0, "too_close_to_tell": 1}, "mean_difference": 0.024, "mean_absolute_difference_as_percent_of_the_mean_size": 1.4, "mean_absolute_difference_in_changes_between_members_as_percent_of_their_mean_size": 5.3}, "rev-vdW-DF2 against r²SCAN+rVV10": {"on_each_member's_sign": {"agree": 5, "disagree": 0}, "on_each_pair's_order": {"agree": 9, "disagree": 0, "too_close_to_tell": 1}, "mean_difference": -0.026, "mean_absolute_difference_as_percent_of_the_mean_size": 1.6, "mean_absolute_difference_in_changes_between_members_as_percent_of_their_mean_size": 5.3}, "ωB97M-V against r²SCAN+rVV10": {"on_each_member's_sign": {"agree": 5, "disagree": 0}, "on_each_pair's_order": {"agree": 9, "disagree": 0, "too_close_to_tell": 1}, "mean_difference": 0.07, "mean_absolute_difference_as_percent_of_the_mean_size": 4.2, "mean_absolute_difference_in_changes_between_members_as_percent_of_their_mean_size": 11.2}, "CCSD(T) on a cluster against r²SCAN+rVV10": {"on_each_member's_sign": {"agree": 5, "disagree": 0}, "on_each_pair's_order": {"agree": 9, "disagree": 0, "too_close_to_tell": 1}, "mean_difference": 0.196, "mean_absolute_difference_as_percent_of_the_mean_size": 11.7, "mean_absolute_difference_in_changes_between_members_as_percent_of_their_mean_size": 10.1}, "RPBE against r²SCAN+rVV10": {"on_each_member's_sign": {"agree": 5, "disagree": 0}, "on_each_pair's_order": {"agree": 9, "disagree": 0, "too_close_to_tell": 1}, "mean_difference": 0.036, "mean_absolute_difference_as_percent_of_the_mean_size": 2.2, "mean_absolute_difference_in_changes_between_members_as_percent_of_their_mean_size": 5.0}}}, {"quantity": "the saddle's energy from the gas, in eV", "methods_and_checks": ["Plane-wave PAW DFT on slabs in the DFT code, with no zero-point terms. A learned potential proposed the structures, r²SCAN+rVV10 converged them, and any other method is a single point on those. Where 17 saddles from the same search were set against experiments, mostly for small molecules on silicon and metals, r²SCAN+rVV10's energy from the gas was off by 0.38 eV on average (70% of their mean size), and too low in 16. Against seven measured activation energies of eliminations from silanes, halodisilanes and germanes in the gas, r²SCAN+rVV10 with zero-point terms was off by 0.18 eV on average (8%), and missed our mark on the changes between like reactions (0.28 eV off, or about 100% of their mean size). On those molecules ωB97M-V (7%) and CCSD(T) (5%) met our marks. The highest step of one atom's removal didn't predict the measured activation energies of eight whole etches of Si and SiO₂, and missed our mark. Three of those, all by halogens or their atoms, had a stage for which no path to a stable product was found, and the other five were off by 0.8 eV on average (about 80%). RPBE has no dispersion term, so can put a state that dispersion binds, as it does a large adsorbed molecule, far too high. The methods' agreement is therefore also counted without it. A value “on a cluster” is a hybrid's on the slab, corrected to the named method on a cluster that is cut from it, and so isn't independent of that hybrid's."], "members": [{"member": "1 CH₂, bond to *CH₂ (a back bond)", "r²SCAN+rVV10": 1.85, "CCSD(T) on a cluster": 2.17, "HSE06-D3(BJ)": 1.91, "rev-vdW-DF2": 1.89, "RPBE": 2.24, "ωB97M-V": 2.05}, {"member": "1 NH, bond to *NH (a back bond)", "note": "The bond may stay as a dative one, so this is an addition across it.", "r²SCAN+rVV10": 0.35, "CCSD(T) on a cluster": 0.55, "HSE06-D3(BJ)": 0.35, "rev-vdW-DF2": 0.38, "RPBE": 0.72, "ωB97M-V": 0.44}, {"member": "1 S, bond to *O (a back bond)", "r²SCAN+rVV10": 1.13, "CCSD(T) on a cluster": 1.34, "HSE06-D3(BJ)": 1.13, "rev-vdW-DF2": 1.1, "RPBE": 1.49, "ωB97M-V": 1.19}, {"member": "2 CH₂, bond to *CH₂ (a back bond)", "r²SCAN+rVV10": 1.48, "CCSD(T) on a cluster": 1.78, "HSE06-D3(BJ)": 1.53, "rev-vdW-DF2": 1.47, "RPBE": 1.83, "ωB97M-V": 1.66}, {"member": "2 NH, bond to *NH (a back bond)", "note": "Only a part of the step has a saddle. The bond may stay as a dative one, so this is an addition across it."}, {"member": "3 NH, bond to *NH (a back bond)", "note": "Only a later part of the step has a saddle."}, {"member": "none, bond to *O (a back bond)", "r²SCAN+rVV10": 1.09, "CCSD(T) on a cluster": 1.31, "HSE06-D3(BJ)": 1.09, "rev-vdW-DF2": 1.09, "RPBE": 1.45, "ωB97M-V": 1.16}], "agreement": {"margin": 0.03, "all methods but CCSD(T) on a cluster and RPBE": {"on_each_member's_sign": {"agree": 5, "disagree": 0}, "on_each_pair's_order": {"agree": 9, "disagree": 0, "too_close_to_tell": 1}}, "all methods": {"on_each_member's_sign": {"agree": 5, "disagree": 0}, "on_each_pair's_order": {"agree": 9, "disagree": 0, "too_close_to_tell": 1}}, "HSE06-D3(BJ) against r²SCAN+rVV10": {"on_each_member's_sign": {"agree": 5, "disagree": 0}, "on_each_pair's_order": {"agree": 10, "disagree": 0}, "mean_difference": 0.022, "mean_absolute_difference_as_percent_of_the_mean_size": 1.9, "mean_absolute_difference_in_changes_between_members_as_percent_of_their_mean_size": 5.0}, "rev-vdW-DF2 against r²SCAN+rVV10": {"on_each_member's_sign": {"agree": 5, "disagree": 0}, "on_each_pair's_order": {"agree": 9, "disagree": 0, "too_close_to_tell": 1}, "mean_difference": 0.006, "mean_absolute_difference_as_percent_of_the_mean_size": 1.9, "mean_absolute_difference_in_changes_between_members_as_percent_of_their_mean_size": 5.3}, "ωB97M-V against r²SCAN+rVV10": {"on_each_member's_sign": {"agree": 5, "disagree": 0}, "on_each_pair's_order": {"agree": 9, "disagree": 0, "too_close_to_tell": 1}, "mean_difference": 0.12, "mean_absolute_difference_as_percent_of_the_mean_size": 10.2, "mean_absolute_difference_in_changes_between_members_as_percent_of_their_mean_size": 11.5}, "CCSD(T) on a cluster against r²SCAN+rVV10": {"on_each_member's_sign": {"agree": 5, "disagree": 0}, "on_each_pair's_order": {"agree": 9, "disagree": 0, "too_close_to_tell": 1}, "mean_difference": 0.25, "mean_absolute_difference_as_percent_of_the_mean_size": 21.2, "mean_absolute_difference_in_changes_between_members_as_percent_of_their_mean_size": 9.7}, "RPBE against r²SCAN+rVV10": {"on_each_member's_sign": {"agree": 5, "disagree": 0}, "on_each_pair's_order": {"agree": 10, "disagree": 0}, "mean_difference": 0.366, "mean_absolute_difference_as_percent_of_the_mean_size": 31.0, "mean_absolute_difference_in_changes_between_members_as_percent_of_their_mean_size": 2.7}}}, {"quantity": "the adsorption energy, in eV", "methods_and_checks": ["Plane-wave PAW DFT on slabs in the DFT code, with no zero-point terms. A learned potential proposed the structures, r²SCAN+rVV10 converged them, and any other method is a single point on those. Where 17 saddles from the same search were set against experiments, mostly for small molecules on silicon and metals, r²SCAN+rVV10's energy from the gas was off by 0.38 eV on average (70% of their mean size), and too low in 16. Against seven measured activation energies of eliminations from silanes, halodisilanes and germanes in the gas, r²SCAN+rVV10 with zero-point terms was off by 0.18 eV on average (8%), and missed our mark on the changes between like reactions (0.28 eV off, or about 100% of their mean size). On those molecules ωB97M-V (7%) and CCSD(T) (5%) met our marks. The highest step of one atom's removal didn't predict the measured activation energies of eight whole etches of Si and SiO₂, and missed our mark. Three of those, all by halogens or their atoms, had a stage for which no path to a stable product was found, and the other five were off by 0.8 eV on average (about 80%). RPBE has no dispersion term, so can put a state that dispersion binds, as it does a large adsorbed molecule, far too high. The methods' agreement is therefore also counted without it. A value “on a cluster” is a hybrid's on the slab, corrected to the named method on a cluster that is cut from it, and so isn't independent of that hybrid's."], "members": [{"member": "1 CH₂, bond to *CH₂ (a back bond)", "r²SCAN+rVV10": -0.48, "CCSD(T) on a cluster": -0.43, "HSE06-D3(BJ)": -0.48, "rev-vdW-DF2": -0.45, "RPBE": -0.16, "ωB97M-V": -0.43}, {"member": "1 NH, bond to *NH (a back bond)", "note": "The bond may stay as a dative one, so this is an addition across it.", "r²SCAN+rVV10": -0.5, "CCSD(T) on a cluster": -0.44, "HSE06-D3(BJ)": -0.5, "rev-vdW-DF2": -0.47, "RPBE": -0.17, "ωB97M-V": -0.44}, {"member": "1 S, bond to *O (a back bond)", "r²SCAN+rVV10": -0.48, "CCSD(T) on a cluster": -0.43, "HSE06-D3(BJ)": -0.48, "rev-vdW-DF2": -0.44, "RPBE": -0.14, "ωB97M-V": -0.43}, {"member": "2 CH₂, bond to *CH₂ (a back bond)", "r²SCAN+rVV10": -0.51, "CCSD(T) on a cluster": -0.45, "HSE06-D3(BJ)": -0.51, "rev-vdW-DF2": -0.48, "RPBE": -0.16, "ωB97M-V": -0.46}, {"member": "2 NH, bond to *NH (a back bond)", "note": "Its own record lists a doubt. The bond may stay as a dative one, so this is an addition across it.", "CCSD(T) on a cluster": -0.44, "HSE06-D3(BJ)": -0.5, "rev-vdW-DF2": -0.47, "RPBE": -0.17, "ωB97M-V": -0.44}, {"member": "3 NH, bond to *NH (a back bond)", "note": "Its own record lists a doubt. Its path starts with one bond already parted, for which no saddle was located.", "CCSD(T) on a cluster": -0.44, "HSE06-D3(BJ)": -0.5, "rev-vdW-DF2": -0.47, "RPBE": -0.17, "ωB97M-V": -0.44}, {"member": "none, bond to *O (a back bond)", "CCSD(T) on a cluster": -0.43, "rev-vdW-DF2": -0.46, "RPBE": -0.17, "ωB97M-V": -0.43}]}, {"quantity": "the reaction energy, in eV", "methods_and_checks": ["Plane-wave PAW DFT on slabs in the DFT code, with no zero-point terms. A learned potential proposed the structures, r²SCAN+rVV10 converged them, and any other method is a single point on those. Where 17 saddles from the same search were set against experiments, mostly for small molecules on silicon and metals, r²SCAN+rVV10's energy from the gas was off by 0.38 eV on average (70% of their mean size), and too low in 16. Against seven measured activation energies of eliminations from silanes, halodisilanes and germanes in the gas, r²SCAN+rVV10 with zero-point terms was off by 0.18 eV on average (8%), and missed our mark on the changes between like reactions (0.28 eV off, or about 100% of their mean size). On those molecules ωB97M-V (7%) and CCSD(T) (5%) met our marks. The highest step of one atom's removal didn't predict the measured activation energies of eight whole etches of Si and SiO₂, and missed our mark. Three of those, all by halogens or their atoms, had a stage for which no path to a stable product was found, and the other five were off by 0.8 eV on average (about 80%). RPBE has no dispersion term, so can put a state that dispersion binds, as it does a large adsorbed molecule, far too high. The methods' agreement is therefore also counted without it. A value “on a cluster” is a hybrid's on the slab, corrected to the named method on a cluster that is cut from it, and so isn't independent of that hybrid's."], "members": [{"member": "1 CH₂, bond to *CH₂ (a back bond)", "r²SCAN+rVV10": 0.17, "CCSD(T) on a cluster": 0.24, "HSE06-D3(BJ)": 0.27, "rev-vdW-DF2": 0.4, "RPBE": 1.07, "ωB97M-V": 0.22}, {"member": "1 NH, bond to *NH (a back bond)", "note": "The bond may stay as a dative one, so this is an addition across it. It's to the lowest product found. The path's own is +0.27 eV in r²SCAN+rVV10.", "r²SCAN+rVV10": 0.01, "CCSD(T) on a cluster": 0.19, "HSE06-D3(BJ)": 0.05, "rev-vdW-DF2": 0.11, "RPBE": 0.61, "ωB97M-V": 0.09}, {"member": "1 S, bond to *O (a back bond)", "note": "It's to the lowest product found, which is at another bond or site than the path. The path's own is +0.77 eV in r²SCAN+rVV10.", "r²SCAN+rVV10": 0.22, "CCSD(T) on a cluster": 0.34, "HSE06-D3(BJ)": 0.21, "rev-vdW-DF2": 0.24, "RPBE": 0.57, "ωB97M-V": 0.24}, {"member": "2 CH₂, bond to *CH₂ (a back bond)", "note": "It's to the lowest product found, which is at another bond or site than the path. The path's own is -0.05 eV in r²SCAN+rVV10.", "r²SCAN+rVV10": -0.29, "CCSD(T) on a cluster": -0.21, "HSE06-D3(BJ)": -0.19, "rev-vdW-DF2": -0.09, "RPBE": 0.54, "ωB97M-V": -0.23}, {"member": "2 NH, bond to *NH (a back bond)", "note": "Its own record lists a doubt. The bond may stay as a dative one, so this is an addition across it.", "r²SCAN+rVV10": -0.06, "CCSD(T) on a cluster": 0.1, "HSE06-D3(BJ)": -0.05, "rev-vdW-DF2": 0.0, "RPBE": 0.51, "ωB97M-V": 0.01}, {"member": "3 NH, bond to *NH (a back bond)", "note": "Its own record lists a doubt. It's to the lowest product found, which is at another bond or site than the path. The path's own is +0.14 eV in r²SCAN+rVV10.", "r²SCAN+rVV10": -0.19, "CCSD(T) on a cluster": -0.09, "HSE06-D3(BJ)": -0.16, "rev-vdW-DF2": -0.13, "RPBE": 0.3, "ωB97M-V": -0.16}, {"member": "none, bond to *O (a back bond)", "note": "It's to the lowest product found, which is at another bond or site than the path. The path's own is +0.76 eV in r²SCAN+rVV10.", "r²SCAN+rVV10": 0.08, "CCSD(T) on a cluster": 0.21, "HSE06-D3(BJ)": 0.11, "rev-vdW-DF2": 0.13, "RPBE": 0.55, "ωB97M-V": 0.1}], "agreement": {"margin": 0.03, "all methods but CCSD(T) on a cluster and RPBE": {"on_each_member's_sign": {"agree": 5, "disagree": 0, "too_close_to_tell": 2}, "on_each_pair's_order": {"agree": 18, "disagree": 2, "too_close_to_tell": 1}}, "all methods": {"on_each_member's_sign": {"agree": 3, "disagree": 3, "too_close_to_tell": 1}, "on_each_pair's_order": {"agree": 12, "disagree": 4, "too_close_to_tell": 5}}, "HSE06-D3(BJ) against r²SCAN+rVV10": {"on_each_member's_sign": {"agree": 6, "disagree": 0, "too_close_to_tell": 1}, "on_each_pair's_order": {"agree": 19, "disagree": 1, "too_close_to_tell": 1}, "mean_difference": 0.0429, "mean_absolute_difference_as_percent_of_the_mean_size": 31.4, "mean_absolute_difference_in_changes_between_members_as_percent_of_their_mean_size": 21.8}, "rev-vdW-DF2 against r²SCAN+rVV10": {"on_each_member's_sign": {"agree": 5, "disagree": 0, "too_close_to_tell": 2}, "on_each_pair's_order": {"agree": 18, "disagree": 2, "too_close_to_tell": 1}, "mean_difference": 0.103, "mean_absolute_difference_as_percent_of_the_mean_size": 70.6, "mean_absolute_difference_in_changes_between_members_as_percent_of_their_mean_size": 40.6}, "ωB97M-V against r²SCAN+rVV10": {"on_each_member's_sign": {"agree": 5, "disagree": 0, "too_close_to_tell": 2}, "on_each_pair's_order": {"agree": 19, "disagree": 0, "too_close_to_tell": 2}, "mean_difference": 0.0471, "mean_absolute_difference_as_percent_of_the_mean_size": 32.4, "mean_absolute_difference_in_changes_between_members_as_percent_of_their_mean_size": 13.0}, "CCSD(T) on a cluster against r²SCAN+rVV10": {"on_each_member's_sign": {"agree": 5, "disagree": 1, "too_close_to_tell": 1}, "on_each_pair's_order": {"agree": 19, "disagree": 0, "too_close_to_tell": 2}, "mean_difference": 0.12, "mean_absolute_difference_as_percent_of_the_mean_size": 82.4, "mean_absolute_difference_in_changes_between_members_as_percent_of_their_mean_size": 21.8}, "RPBE against r²SCAN+rVV10": {"on_each_member's_sign": {"agree": 3, "disagree": 3, "too_close_to_tell": 1}, "on_each_pair's_order": {"agree": 13, "disagree": 4, "too_close_to_tell": 4}, "mean_difference": 0.601, "mean_absolute_difference_as_percent_of_the_mean_size": 412.7, "mean_absolute_difference_in_changes_between_members_as_percent_of_their_mean_size": 103.8}}}]}